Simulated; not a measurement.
{"formula": "MgHgS2", "space_group": "Cm", "property": "band gap", "method": {"name": "HSE06, without phonons or spin–orbit coupling, but for the values that name the coupling", "program": "dft", "known_error": "In our tests on 150 semiconductors to which it gave 1 to 4 eV, HSE06 missed the measured gap by 0.3 eV on average, and was up to about 1 eV too narrow in ionic ones."}, "notes": ["HSE06's band edges were sought on its k-mesh, at points where the ground state's bands lie at or near their edges, and where its own levels pointed to a narrower gap. So a place that symmetry doesn't fix is usually taken from those bands, and is only rough.", "The change that spin–orbit coupling makes to the gap is from HSE06 made self-consistent with it.", "Coordinates of k are in the reciprocal axes of the conventional cell."], "caution": "The crystal's structure or ground state is in some doubt; see the notes after the results.", "values": {"band_gap_eV": 2.5, "gap_type": "indirect", "valence_top_at": "near k = (0, 0.11, 0)", "conduction_bottom_at": "Γ", "least_direct_gap_eV": 2.54, "least_direct_gap_at": "Γ", "band_gap_with_spin_orbit_eV": 2.49, "least_direct_gap_with_spin_orbit_eV": 2.52}, "structure": {"cell": {"a": 7.127, "b": 3.798, "c": 7.155, "beta": 113.73}, "sites": [["Mg", "2a", 0, 0, 0], ["Hg", "2a", 0.023, 0, 0.5017], ["S", "2a", 0.3737, 0, 0.736], ["S", "2a", 0.7532, 0, 0.1685]], "relaxed_in": "r²SCAN", "starting_structure": "a calculated one from the Alexandria database"}, "ground_state": {"method": "r²SCAN", "program": "dft", "energy_above_hull_meV_per_atom": 61, "band_gap_eV": 1.97, "band_gap_with_spin_orbit_eV": 1.96, "magnetic_order": "none"}, "notes_on_the_results": {"notes": ["At their nearest, the two edges' k-points lie 0.18 Å⁻¹ apart.", "The remaining notes are on the crystal's structure and ground state.", "Another structure of this formula, one from Alexandria in space group Pna2_1, lies 26 meV per atom below the crystal."]}, "run_times": {"this_property": ["HSE06 single point with band energies, 2 runs (4 atoms): 4 s (50 k-points, bands at 1 k-point) and 12 s (108 k-points, bands at 3 k-points) on 16 vCPUs.", "HSE06+SOC single point with band energies (4 atoms, 50 k-points, bands at 1 k-point): 43 s on 16 vCPUs (Intel Xeon).", "Together these used 16 vCPU-minutes."]}}